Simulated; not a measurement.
{"formula": "Rb2AuBr", "space_group": "Cmcm", "property": "Mössbauer parameters", "of": {"nucleus": "197Au"}, "method": {"name": "r²SCAN+rVV10", "program": "dft", "known_error": "Those of linear gold(I) were 11 to 38% too small, and those of square-planar gold(III) up to 1.9 mm/s off, most of all where the measured one is near zero."}, "notes": ["Spin–orbit coupling is left out, which can move the gradients at and beside Au. In our tests it moved some heavy elements' by next to nothing, and Bi's in Bi₂Se₃ by over half.", "The line was fitted to shifts from −1.47 to +2.45 mm/s, so one outside that range may be further off."], "caution": "The crystal's structure or ground state is in some doubt; see the notes after the results.", "structure": {"cell": {"a": 4.798, "b": 26.114, "c": 4.812}, "sites": [["Rb", "4c", 0, 0.0625, 0.25], ["Rb", "4c", 0, 0.3204, 0.25], ["Au", "4c", 0, 0.4671, 0.25], ["Br", "4c", 0, 0.1896, 0.25]], "relaxed_in": "r²SCAN+rVV10", "starting_structure": "a calculated one from the Alexandria database"}, "values": {"sites": {"Au": {"isomer_shift_mm_per_s": null, "quadrupole_splitting_mm_per_s": 2.07, "Vzz_1e21_V_per_m2": 19.2, "asymmetry": 0.29, "Vzz_axis": "along a"}}}, "ground_state": {"method": "r²SCAN+rVV10", "program": "dft", "energy_above_hull_meV_per_atom": 18, "magnetic_order": "none"}, "notes_on_the_results": {"notes": ["The parameters are for atoms at rest. Velocities are for the γ ray of 77.3 keV. The splitting has the sign of eQVzz, for the ground level's tabulated quadrupole moment Q of +547 mb (Stone, IAEA, INDC(NDS)-0833, 2021).", "At Au the isomer shift comes out as +7.03 mm/s.", "By Löwdin's projections in the DFT code, Au's d orbitals hold 9.92 electrons, and dxy + dx²−y² − (dxz + dyz)/2 − dz² is −0.01, with z along the axis of Vzz. These counts move charge from anions to cations, so they compare only between sites with like neighbours, and to about 0.03 electron. A positive imbalance makes Vzz more positive, but uneven p orbitals, which aren't counted, often outweigh it.", "The isomer shift is against a source in Pt, from the density at the nucleus by a straight line that is fitted to the measured shifts of 12 sites. It misses those by nearly a fifth of their range, so the shift isn't given as a value.", "The remaining notes are on the crystal's structure and ground state.", "In our tests on compounds of Rh, Ir, Pd, Pt or Au with oxygen or a halogen, so narrow a gap in r²SCAN+rVV10 was typically 45 to 65% narrower than HSE06's, which may itself be too wide."]}, "run_times": {"this_property": ["r²SCAN+rVV10 single point with electric field gradients (8 atoms, 160 k-points): 20 s on 4 vCPUs (Intel Xeon).", "r²SCAN+rVV10 single point (8 atoms, 160 k-points): 29 s on 4 vCPUs (Intel Xeon).", "Together these used 3.3 vCPU-minutes."]}}